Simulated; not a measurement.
{"formula": "MnIr3Al2", "space_group": "P4/mmm", "property": "optical response and colour of a metal", "method": {"name": "r²SCAN", "program": "dft", "known_error": "In our tests on 21 metals, its reflectance near 633 nm missed the measured one by 4 percentage points in the median, but by 19 to 28 in copper, TiN and AuAl₂, and in an earlier test by 38 in VN."}, "notes": ["The spectrum is that of independent particles, without local fields or spin–orbit coupling. The free electrons' damping isn't calculated, but taken as 0.1 eV. The transitions between bands are smeared by 0.1 eV, and their lifetimes, which would smooth peaks and dips, are left out.", "A reflectance is a flat surface's at normal incidence, and the colour is that of its mirror reflection in daylight. They and ε are means over polarisations. The film is free-standing and has that mean ε, and the sunlight is AM1.5G. The sphere is far smaller than the wavelength, and a value for a range is a mean over photon energy.", "These are the figures of the magnetic order that is given, and can change much with that order. The plasma energy and colour can be far off if the moments are false.", "The lowest plasmon is taken as the first energy at which ε₁ rises through zero with an ε₂ under 2, or under 5 if that zero is sharp. The strongest peak of energy loss can lie far higher. Over 8 eV ε₁ often grazes zero, so the plasmon can be many eV wide, and another zero could have counted. Its energy hasn't been tested against measurement.", "The remaining notes are on the crystal's structure and ground state.", "r²SCAN can give a metal moments that are too large, or that the real one lacks, and can choose the wrong order."], "caution": "The crystal's structure or ground state is in some doubt; see the notes after the results.", "structure": {"cell": {"a": 3.009, "c": 9.052}, "sites": [["Mn", "1a", 0, 0, 0], ["Ir", "1d", 0.5, 0.5, 0.5], ["Ir", "2h", 0.5, 0.5, 0.175], ["Al", "2g", 0, 0, 0.3324]], "relaxed_in": "r²SCAN", "starting_structure": "a calculated one from the Alexandria database"}, "values": {"unscreened_plasma_energy_of_free_electrons_eV": 4.43, "least_unscreened_plasma_energy_over_polarisations_eV": 1.83, "polarisation_of_plasmon_and_onset": "across c", "lowest_plasmon_eV": 20.66, "interband_onset_eV": null, "reflectance_percent": {"450 nm": 47, "550 nm": 49, "633 nm": 49, "650 nm": 50}, "permittivity_at_633_nm": {"ε1": 3.4, "ε2": 17}, "interband_ε2": {"0.5 eV": 20, "0.75 eV": 19, "1 eV": 18, "1.25 eV": 22, "1.5 eV": 29, "2 eV": 17, "3 eV": 14, "5 eV": 9.4}, "colour_CIELAB": {"L*": 75, "a*": -1, "b*": 2, "C*": 2}, "sunlight_absorbed_by_an_opaque_piece_percent": 46, "daylight_through_a_10_nm_film_percent": 25, "width_of_hyperbolic_range_eV": 0.37, "absorption_of_a_small_sphere_in_water_um2_per_um3": {"400 to 700 nm": 14, "700 to 1350 nm": 5.7}, "mean_interband_ε2_from_800_to_2500_nm": 22}, "ground_state": {"method": "r²SCAN", "program": "dft", "energy_above_hull_meV_per_atom": 15, "magnetic_order": "antiferromagnetic"}, "notes_on_the_results": {"notes": ["The free electrons' plasma energy is 4.43 eV (5.3 across c and 1.8 along c). The plasmon is given for light polarised across c, where the crystal conducts best. That polarisation's ε₁ first rises through zero at 1.19 eV, but with an ε₂ of 14 that is too damped to count as a plasmon. The lowest zero that is sharp, or has little loss, is the plasmon at 20.66 eV.", "Up to 8 eV, the mean ε₂ of the transitions between bands has a local peak of 29 at 1.5 eV. For light polarised across c, the ε₂ of the transitions between bands is already over 1 at 0.3 eV, the lowest energy that is looked at, so no onset is given. A clear window, in which it stays under 1 just above the plasmon, is looked for only where the plasmon lies under 5 eV.", "At 633 nm, by axis, ε is 6.0 + 18i across c and −1.8 + 15i along c. Depending on the polarisation, it reflects 48% across c and 52% along c, a contrast of 4 points.", "The absorption of a small sphere of it in water has no strong, clear peak between 0.5 and 5 eV, but rises to 53 μm² per μm³ by 5 eV. The sphere's plasmon needs ε₁ near −3.5 and a small ε₂.", "From 0.51 eV to 0.88 eV the crystal is hyperbolic: ε₁ is negative for one polarisation and positive for another, and in both larger in size than ε₂. The loss matters least at 0.64 eV, where ε is −47 + 29i across c and 35 + 24i along c. Its lower end is set by the positive ε₁, and just beyond it ε is 27 + 27i along c. Its upper end is set by the negative ε₁, and just beyond it ε is −16 + 17i across c.", "The remaining notes are on the crystal's structure and ground state.", "The crystal lies 15 meV per atom above another structure of this formula, one built by analogy with a form of MnNi₃Al₂, in space group P-3m1.", "A non-collinear magnetic order, of which none was calculated, is likely to be lower."]}, "run_times": {"this_property": ["r²SCAN single point with independent-particle optics (12 atoms, 512 k-points, 128-point k-mesh for the optics, 165 bands, k·p interpolation between the k-points, spin-polarised): 71 s on 16 vCPUs (Intel Xeon)."]}}